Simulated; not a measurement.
{"formula": "Mn5O9F", "space_group": "P1", "property": "phonon spectrum", "method": {"name": "harmonic phonons by finite displacements in r²SCAN+U+rVV10", "program": "The DFT code for the forces and phonopy 4.13 for the interpolation, with our own scripts for the force constants and sums", "known_error": "In our tests of r²SCAN on magnetic insulators, mostly with a U, the highest optical frequency at Γ, without any longitudinal shift, was typically 1% from the measured one and at worst 35% (17 crystals), and the entropy, which lacks the spins' part, up to 22% too low (4)."}, "notes": ["The force constants are from frozen waves at 8 distinct wavevectors, on a superlattice that is at least 9 Å across.", "The LO–TO splitting is from Born charges and ε∞ found by perturbation theory with PBEsol+U, on the crystal as relaxed in PBEsol+U, with a U of 3.9 eV on Mn, so the longitudinal modes and the highest frequency are less sure than the rest.", "The optical frequencies at Γ are without the shift of the longitudinal modes.", "The sums over the modes are given whether or not the crystal survives to each temperature, and leave out anharmonicity, thermal expansion and the spins' part.", "An instability between the calculated wavevectors could be missed, as could a weak one to a uniform strain.", "The Debye temperature is that of a Debye spectrum with the same mean frequency, and can lie far from the usual one, which rests on the sound waves.", "The dispersion's lines are in the reciprocal axes of the conventional cell, and run from Γ up to the wave that doubles the primitive cell. A point with * is interpolated, which is least sure for the lowest branches, and can make a real mode imaginary. At ζ = 0 the longitudinal modes have their shift for that direction. On a superlattice under 10 Å across, a low mode with * can be off by half or more, as one was in our test of HfVGe. Here the interpolation may well make the lowest modes too soft.", "Wavevectors q are in the reciprocal axes of the conventional cell.", "The remaining notes are on the crystal's structure and ground state.", "In our tests on oxides, the gap in r²SCAN with a U missed measured ones by 0.5 eV on average, and was about as often too wide as too narrow.", "r²SCAN+U+rVV10 can choose the wrong magnetic order, or give one to a crystal that really has none."], "caution": "Some of these results are doubtful; see the notes after them.", "structure": {"cell": {"a": 4.676, "b": 5.007, "c": 7.682, "alpha": 71.97, "beta": 70.06, "gamma": 79.68}, "sites": [["Mn", "1a", 0, 0, 0], ["Mn", "1a", 0.0001, 0.415, 0.2083], ["Mn", "1a", 0.978, 0.7953, 0.4211], ["Mn", "1a", 0.9912, 0.1969, 0.6113], ["Mn", "1a", 0.9964, 0.5902, 0.8116], ["O", "1a", 0.2009, 0.8408, 0.5757], ["O", "1a", 0.2033, 0.4463, 0.3755], ["O", "1a", 0.2137, 0.243, 0.767], ["O", "1a", 0.216, 0.655, 0.9678], ["O", "1a", 0.7642, 0.5153, 0.6809], ["O", "1a", 0.7825, 0.942, 0.8567], ["O", "1a", 0.7891, 0.1598, 0.4416], ["O", "1a", 0.7928, 0.3446, 0.0533], ["O", "1a", 0.7916, 0.7558, 0.2417], ["F", "1a", 0.2488, 0.0773, 0.1399]], "relaxed_in": "r²SCAN+U+rVV10 (U = 1.7 eV on Mn)", "starting_structure": "a calculated one from the Materials Project"}, "values": {"has_imaginary_modes": false, "highest_frequency_cm-1": 681, "optical_frequencies_at_gamma_cm-1": [123, 151, 188, 212, 233, 244, 284, 296, 324, 337, 341, 350, 387, 394, 408, 414, 430, 451, 454, 466, 470, 476, 488, 494, 505, 506, 516, 519, 536, 546, 559, 566, 570, 575, 581, 594, 602, 610, 613, 621, 638, 641], "highest_longitudinal_frequency_at_gamma_cm-1": 678, "frequencies_at_zone_boundary_cm-1": {"q = (1/2, 0, 0)": [42, 44, 79, 120, 146, 182, 205, 234, 245, 282, 296, 323, 335, 341, 350, 386, 393, 404, 412, 427, 455, 456, 464, 473, 478, 488, 497, 502, 505, 509, 518, 532, 547, 551, 564, 568, 581, 582, 599, 609, 614, 620, 633, 639, 646], "q = (0, 0, 1/2)": [57, 59, 118, 130, 163, 175, 195, 205, 211, 264, 287, 328, 346, 363, 377, 388, 396, 419, 429, 438, 447, 451, 454, 471, 476, 484, 496, 503, 514, 522, 532, 544, 563, 568, 572, 575, 587, 592, 594, 603, 617, 617, 623, 665, 677], "q = (1/2, 0, 1/2)": [66, 84, 125, 134, 159, 177, 196, 197, 213, 264, 284, 328, 345, 364, 375, 390, 391, 415, 421, 438, 446, 448, 460, 468, 477, 483, 496, 501, 512, 519, 529, 535, 561, 562, 571, 581, 582, 597, 602, 604, 608, 622, 632, 638, 647], "q = (1/2, 1/2, 0)": [87, 110, 147, 160, 180, 185, 196, 236, 245, 252, 262, 281, 290, 338, 345, 371, 379, 409, 424, 434, 444, 460, 470, 482, 487, 494, 504, 509, 514, 519, 523, 532, 542, 566, 570, 570, 585, 590, 604, 609, 619, 630, 636, 644, 650], "q = (1/2, 1/2, 1/2)": [92, 105, 132, 153, 180, 194, 203, 226, 245, 261, 277, 278, 287, 325, 351, 358, 395, 419, 425, 432, 454, 460, 473, 477, 482, 492, 502, 507, 513, 520, 530, 532, 542, 546, 566, 577, 584, 590, 594, 608, 619, 626, 641, 653, 661], "q = (0, 1/2, 0)": [97, 111, 146, 156, 178, 191, 193, 235, 246, 251, 265, 283, 293, 338, 345, 375, 380, 401, 427, 434, 449, 458, 466, 484, 485, 490, 500, 509, 514, 516, 523, 525, 541, 561, 566, 570, 581, 590, 602, 612, 616, 640, 654, 667, 668], "q = (0, 1/2, 1/2)": [102, 111, 139, 163, 177, 187, 198, 224, 242, 262, 280, 280, 289, 329, 355, 358, 390, 406, 423, 433, 451, 455, 472, 481, 485, 493, 502, 507, 514, 520, 528, 531, 541, 543, 566, 576, 580, 589, 596, 616, 626, 634, 646, 659, 674]}, "dispersion_cm-1": {"(ζ, 0, 0)": {"ζ = 0": [0, 0, 0, 123, 151, 188, 212, 233, 244, 284, 297, 324, 337, 341, 350, 387, 394, 409, 414, 430, 451, 455, 466, 470, 476, 489, 494, 505, 506, 516, 519, 536, 546, 559, 566, 570, 575, 582, 594, 609, 610, 619, 628, 638, 641], "ζ = 1/4*": [28, 32, 56, 121, 149, 185, 208, 233, 245, 283, 296, 323, 336, 341, 350, 387, 394, 406, 412, 429, 453, 456, 463, 472, 477, 488, 495, 503, 507, 513, 518, 534, 546, 555, 564, 570, 579, 581, 597, 606, 612, 620, 632, 639, 644], "ζ = 1/2": [42, 44, 79, 120, 146, 182, 205, 234, 245, 282, 296, 323, 335, 341, 350, 386, 393, 404, 412, 427, 455, 456, 464, 473, 478, 488, 497, 502, 505, 509, 518, 532, 547, 551, 564, 568, 581, 582, 599, 609, 614, 620, 633, 639, 646]}, "(0, ζ, 0)": {"ζ = 0": [0, 0, 0, 123, 151, 188, 212, 233, 245, 284, 297, 325, 337, 342, 353, 387, 396, 410, 416, 430, 452, 465, 466, 475, 481, 488, 505, 505, 514, 518, 536, 546, 556, 566, 569, 574, 579, 593, 601, 608, 612, 621, 636, 641, 668], "ζ = 1/4*": [40, 93, 128, 149, 155, 183, 189, 217, 254, 263, 286, 305, 320, 344, 357, 375, 391, 399, 418, 435, 452, 459, 471, 477, 482, 495, 499, 506, 512, 517, 529, 535, 546, 557, 570, 577, 583, 590, 597, 613, 620, 627, 637, 662, 671], "ζ = 1/2": [97, 111, 146, 156, 178, 191, 193, 235, 246, 251, 265, 283, 293, 338, 345, 375, 380, 401, 427, 434, 449, 458, 466, 484, 485, 490, 500, 509, 514, 516, 523, 525, 541, 561, 566, 570, 581, 590, 602, 612, 616, 640, 654, 667, 668]}, "(0, 0, ζ)": {"ζ = 0": [0, 0, 0, 123, 151, 188, 212, 233, 244, 286, 297, 324, 337, 341, 353, 388, 397, 409, 415, 431, 452, 459, 466, 470, 484, 494, 502, 506, 516, 519, 536, 546, 558, 566, 570, 575, 579, 593, 602, 610, 612, 619, 634, 639, 661], "ζ = 1/4*": [25, 61, 94, 98, 159, 184, 197, 212, 256, 272, 292, 310, 335, 360, 374, 389, 396, 416, 419, 434, 449, 454, 462, 468, 480, 492, 497, 504, 515, 521, 534, 545, 558, 567, 570, 578, 583, 593, 598, 606, 614, 618, 624, 657, 669], "ζ = 1/2": [57, 59, 118, 130, 163, 175, 195, 205, 211, 264, 287, 328, 346, 363, 377, 388, 396, 419, 429, 438, 447, 451, 454, 471, 476, 484, 496, 503, 514, 522, 532, 544, 563, 568, 572, 575, 587, 592, 594, 603, 617, 617, 623, 665, 677]}}, "density_of_states": {"bin_width_cm-1": 40, "percent_of_modes": [0, 2, 3, 4, 5, 4, 4, 5, 5, 5, 6, 9, 13, 9, 11, 9, 5, 0]}, "mean_frequency_cm-1": 424, "mean_frequency_by_element_cm-1": {"Mn": 322, "O": 490, "F": 333}, "debye_temperature_of_the_mean_frequency_K": 813, "widest_gap_cm-1": 0, "zero_point_energy_meV_per_atom": 78.8, "vibrational_free_energy_meV_per_atom": {"50 K": 79, "100 K": 78, "200 K": 72, "298 K": 61, "600 K": -9, "1000 K": -154}, "vibrational_entropy_J_per_K_mol_atoms": {"50 K": 0.7, "100 K": 2.7, "200 K": 8.4, "298 K": 14.4, "600 K": 28.7, "1000 K": 40.7}, "isochoric_heat_capacity_J_per_K_mol_atoms": {"50 K": 1.5, "100 K": 4.7, "200 K": 12.5, "298 K": 17.5, "600 K": 22.7, "1000 K": 24.1}, "isochoric_specific_heat_at_298_K_J_per_g_K": 0.599, "mean_on_site_force_constant_N_per_m": {"Mn": 431, "O": 243, "F": 135}, "rms_displacement_along_one_axis_at_298_K_Å": null, "rms_displacement_along_one_axis_at_0_K_Å": null, "rms_displacement_by_axis_at_298_K_Å": null}, "ground_state": {"method": "r²SCAN+U+rVV10", "program": "dft", "energy_above_hull_meV_per_atom": 124, "magnetic_order": "ferromagnetic", "kind_of_order_is_decided_in_this_method": false}, "notes_on_the_results": {"notes": ["No mode is imaginary at the wavevectors that were calculated. Between them the interpolation dips to 5i cm⁻¹ in a few modes, which is probably its own error.", "The zone's boundary is listed only where a wave doubles the cell. The softest mode there has 64% of its kinetic energy on Mn and 32% on O.", "The spectrum has no gap wider than 6 cm⁻¹.", "The displacements are unsettled and may be far off, and the sums at 50 to 200 K are less sure than the rest, since they rest on the longest waves, which the interpolation makes too soft.", "The forces are those of its calculated ferromagnetic order at 0 K.", "The remaining notes are on the crystal's structure and ground state.", "The magnetic order is undecided, since the lowest states are too close to rank with confidence.", "The gap depends on the order: in r²SCAN+U+rVV10 and on the same k-points, another state, with opposed spins and no net moment, has a gap that is 0.28 eV wider."]}, "run_times": {"this_property": ["r²SCAN+U+rVV10 single point, 424 runs (spin-polarised): from 28 s (15 atoms, 480 k-points) to 8.3 min (30 atoms, 240 k-points) on 16 vCPUs, summing to 11 h.", "PBEsol+U single point, 4 runs (15 atoms, spin-polarised): from 7 s (40 k-points, light settings) to 13 s (72 k-points) on 4 vCPUs (AMD EPYC), summing to 40 s.", "PBEsol+U single point (15 atoms, 320 k-points, spin-polarised): 19 s on 16 vCPUs (AMD EPYC).", "PBEsol+U search for the lowest filling of the orbitals, 2 runs (15 atoms, 18 k-points, spin-polarised, light settings): 7 to 10 s each on 4 vCPUs (AMD EPYC).", "PBEsol+U relaxation, 3 runs (15 atoms, spin-polarised): from 19 s (216 k-points, 2 steps) to 29 s (120 k-points, 12 steps) on 16 vCPUs, summing to 72 s.", "PBEsol+U single point with band energies, 3 runs (15 atoms, 216 k-points, spin-polarised): from 13 s (bands at 37 k-points) to 29 s (bands at 343 k-points) on 16 vCPUs (AMD EPYC), summing to 57 s.", "PBEsol+U DFPT permittivity and Born charges with their ground state (15 atoms, 216 k-points, further k-points of its own for the field's response, spin-polarised): 72 s on 16 vCPUs (AMD EPYC).", "phonopy, phonon spectrum and thermal properties from given force constants (15 atoms): 9 s on 4 vCPUs (AMD EPYC).", "phonopy, phonon density of states from given force constants (15 atoms): 4 s on 4 vCPUs (AMD EPYC).", "phonopy, phonon dispersion from given force constants (15 atoms): 2 s on 4 vCPUs (AMD EPYC).", "Together these used 185 vCPU-hours."]}}